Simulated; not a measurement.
{"material": "amorphous Zr₀.₈Hf₀.₂O₁.₄₅N₀.₃₆ on SiGe", "family": "amorphous insulators on silicon, germanium and other cubic channels", "design": {"channel": "SiGe", "host": "Zr", "guest": "Hf", "share": 0.2, "nitrogen": 0.2}, "what": "one periodic stack of amorphous Zr₀.₈Hf₀.₂O₁.₄₅N₀.₃₆ and SiGe(001), with two interfaces", "formula": "Hf8Zr33Ge44N18O71Si44", "method": "A stack is periodic, with two abrupt interfaces on SiGe(001), and has no native oxide, interlayer, hydrogen or fixed charge. The insulator has just enough extra anions to take the electrons of the faces' cut bonds. The channel is an unstrained, ordered cell of eight atoms, and not a random alloy. The insulator was melted and quenched between the faces by the learned potential PET-MAD, with every mass set to 25 u, under restraints that keep the channel whole, its back bonds free of anions, the anions apart and the film unpolarised. Then r²SCAN relaxed it for up to about eight steps at one k-point, with the channel's inner planes held, and lined up the two sides by the potentials at their atoms. The insulator's edges are medians over 6 cells of the glass alone, which PET-MAD quenched and r²SCAN relaxed. They are from PBE0 with 1/ε∞ of exact exchange, in one snapshot of PET-MAD's zero-point and 300 K vibrations. The channel's edges are HSE06's at r²SCAN's lattice, with the valence edge raised as spin–orbit coupling raises r²SCAN's. The code is our DFT code, but for the channel's lattice and spin–orbit shift and the glass's ε∞, which are VASP's.", "check_against_measurements": {"summary": "This method failed its check, against internal photoemission from one group on 12 channels and photoemission from seven groups on silicon. Between channels, a change in the insulator's conduction edge over the channel's valence edge was 0.68 eV off (root mean square), where 0.5 was allowed and predicting no change gives 0.70. A change of insulator was 0.69 eV off for electrons, against 0.64, and 0.87 for holes, against 0.92. Without silica, both were about twice as far off as predicting no change. Against internal photoemission, the conduction edges of insulators other than silica lay 0.5 eV too low on silicon, on average, and 0.5 eV too high on germanium. Barriers for holes were 0.7 eV too high on average, and Al₂O₃'s and HfO₂'s on silicon 0.9 to 2.3 eV too high. Nine of the alloy channels weren't compared, SiGe among them. The channel's gap, which the barrier for electrons subtracts, is unchecked, as are the density, the permittivity and the bonds.", "properties": {}}, "caveats": ["The potential feels no long-range field, and it sets where the ions near the interface end up, and so the interface's dipole. Melting eight pairs again in r²SCAN moved their mean barriers by up to 0.7 eV, and the standard errors leave that out.", "A stack has a gap if r²SCAN gives it over 0.3 eV at its one k-point. The others are averaged in, and the mean is unsound if they are the majority.", "By our own rule, a cell is partly crystallised if its cations' strongest Bragg peak is over half a perfect crystal's. Glassy ones have 0.15 to 0.4 of it, and some lie between.", "The hybrid's gaps of these glasses can miss those of real films by about 2 eV either way. Silica's is 9.9 eV against a measured 8.9 (Afanas'ev and Stesmans, 2000)."], "this_stack": {"electron_barrier_ev": 1.307, "hole_barrier_ev": 2.269, "r2scan_gap_at_one_k_point_ev": 1.003}, "mean_of_all_stacks": {"electron_barrier_ev": 1.358, "hole_barrier_ev": 2.217, "percent_with_a_gap": 100.0}, "partly_crystallised": false, "strongest_bragg_peak_of_the_cations": 0.262, "mean_atom_of_the_channel_faces": {"bonds_to_insulator_anions": 2.0, "bonds_to_insulator_cations": 0.0, "bonds_along_the_face": 0.0, "share_with_under_four_bonds": 0.0}, "largest_force_left_ev_angstrom": 0.305, "quench_ps": 13.8, "structure_from_learned_potential": {"lattice_angstrom": [[11.106, 0.0, 0.0], [0.0, 11.106, 0.0], [0.0, 0.0, 30.552]], "sites_fractional": [["Si", 0.0265, 0.0184, 0.4587], ["Ge", 0.25, 0.2251, 0.4577], ["Si", 0.0231, 0.524, 0.4584], ["Ge", 0.233, 0.7331, 0.4469], ["Si", 0.5346, 0.017, 0.4632], ["Ge", 0.7264, 0.2236, 0.4585], ["Si", 0.5402, 0.5088, 0.4677], ["Ge", 0.7211, 0.7282, 0.4537], ["Si", 0.1255, 0.375, 0.4145], ["Ge", 0.3908, 0.112, 0.4124], ["Si", 0.1136, 0.877, 0.4068], ["Ge", 0.3914, 0.6068, 0.4148], ["Si", 0.6287, 0.3791, 0.4131], ["Ge", 0.878, 0.1186, 0.4129], ["Si", 0.624, 0.8825, 0.4096], ["Ge", 0.8812, 0.6235, 0.4115], ["Si", 0.0015, 0.2502, 0.3671], ["Ge", 0.2495, 0.0005, 0.3645], ["Si", 0.9978, 0.7496, 0.3631], ["Ge", 0.2496, 0.4986, 0.3663], ["Si", 0.5048, 0.2519, 0.3667], ["Ge", 0.7514, 0.0007, 0.3638], ["Si", 0.5008, 0.7492, 0.3664], ["Ge", 0.7497, 0.4998, 0.3649], ["Si", 0.1223, 0.125, 0.3181], ["Ge", 0.3778, 0.375, 0.3181], ["Si", 0.1223, 0.625, 0.3181], ["Ge", 0.3778, 0.875, 0.3181], ["Si", 0.6223, 0.125, 0.3181], ["Ge", 0.8778, 0.375, 0.3181], ["Si", 0.6223, 0.625, 0.3181], ["Ge", 0.8778, 0.875, 0.3181], ["Si", 0.0027, 0.0, 0.2726], ["Ge", 0.2472, 0.25, 0.2726], ["Si", 0.0027, 0.5, 0.2726], ["Ge", 0.2472, 0.75, 0.2726], ["Si", 0.5027, 0.0, 0.2726], ["Ge", 0.7472, 0.25, 0.2726], ["Si", 0.5027, 0.5, 0.2726], ["Ge", 0.7472, 0.75, 0.2726], ["Si", 0.1223, 0.375, 0.2272], ["Ge", 0.3778, 0.125, 0.2272], ["Si", 0.1223, 0.875, 0.2272], ["Ge", 0.3778, 0.625, 0.2272], ["Si", 0.6223, 0.375, 0.2272], ["Ge", 0.8778, 0.125, 0.2272], ["Si", 0.6223, 0.875, 0.2272], ["Ge", 0.8778, 0.625, 0.2272], ["Si", 0.0027, 0.25, 0.1818], ["Ge", 0.2472, 0.0, 0.1818], ["Si", 0.0027, 0.75, 0.1818], ["Ge", 0.2472, 0.5, 0.1818], ["Si", 0.5027, 0.25, 0.1818], ["Ge", 0.7472, 0.0, 0.1818], ["Si", 0.5027, 0.75, 0.1818], ["Ge", 0.7472, 0.5, 0.1818], ["Si", 0.1223, 0.125, 0.1363], ["Ge", 0.3778, 0.375, 0.1363], ["Si", 0.1223, 0.625, 0.1363], ["Ge", 0.3778, 0.875, 0.1363], ["Si", 0.6223, 0.125, 0.1363], ["Ge", 0.8778, 0.375, 0.1363], ["Si", 0.6223, 0.625, 0.1363], ["Ge", 0.8778, 0.875, 0.1363], ["Si", 0.9994, 0.0019, 0.0885], ["Ge", 0.2416, 0.255, 0.0875], ["Si", 0.0011, 0.5025, 0.0891], ["Ge", 0.2445, 0.752, 0.0918], ["Si", 0.4987, 0.0055, 0.0889], ["Ge", 0.7519, 0.2424, 0.0913], ["Si", 0.5021, 0.5032, 0.0911], ["Ge", 0.7466, 0.7497, 0.0874], ["Si", 0.1093, 0.3766, 0.0397], ["Ge", 0.3752, 0.1362, 0.041], ["Si", 0.1157, 0.8692, 0.0449], ["Ge", 0.3783, 0.6329, 0.0468], ["Si", 0.6305, 0.3769, 0.0503], ["Ge", 0.8775, 0.1253, 0.0397], ["Si", 0.6141, 0.875, 0.043], ["Ge", 0.8812, 0.6249, 0.0408], ["Si", 0.9697, 0.2711, 0.9901], ["Ge", 0.2535, 0.9838, 0.0007], ["Si", 0.0151, 0.7373, 0.9935], ["Ge", 0.2358, 0.5258, 0.001], ["Si", 0.5268, 0.2538, 0.0018], ["Ge", 0.7238, 0.0111, 0.9941], ["Si", 0.4708, 0.7739, 0.9973], ["Ge", 0.7693, 0.4708, 0.9993], ["O", 0.0934, 0.0087, 0.6785], ["O", 0.1251, 0.4086, 0.5577], ["O", 0.6863, 0.6382, 0.702], ["O", 0.3724, 0.8798, 0.99], ["Zr", 0.944, 0.1165, 0.8083], ["O", 0.0412, 0.599, 0.6242], ["O", 0.1924, 0.9962, 0.9481], ["O", 0.1843, 0.5834, 0.7269], ["N", 0.9887, 0.9559, 0.5076], ["N", 0.8685, 0.3703, 0.9663], ["N", 0.9749, 0.9854, 0.8694], ["Zr", 0.1148, 0.1974, 0.6789], ["Zr", 0.2056, 0.5943, 0.7996], ["O", 0.4547, 0.0944, 0.5679], ["Zr", 0.5765, 0.7878, 0.5346], ["N", 0.5567, 0.8944, 0.7418], ["Hf", 0.7758, 0.2568, 0.6408], ["Zr", 0.9472, 0.3211, 0.5431], ["N", 0.4424, 0.7026, 0.6813], ["Zr", 0.6091, 0.1801, 0.9139], ["O", 0.9357, 0.1774, 0.6602], ["Zr", 0.3687, 0.5698, 0.7151], ["O", 0.0544, 0.3462, 0.7127], ["O", 0.002, 0.2291, 0.8633], ["Zr", 0.4696, 0.8105, 0.7937], ["O", 0.0951, 0.2071, 0.7858], ["O", 0.7541, 0.2444, 0.8815], ["O", 0.3132, 0.2525, 0.8128], ["O", 0.9178, 0.911, 0.6166], ["O", 0.6695, 0.9118, 0.5768], ["O", 0.7519, 0.36, 0.6942], ["O", 0.9445, 0.8085, 0.9548], ["O", 0.1333, 0.1159, 0.4695], ["O", 0.48, 0.0469, 0.9133], ["O", 0.0279, 0.1927, 0.9514], ["N", 0.849, 0.2794, 0.7921], ["O", 0.3938, 0.3257, 0.5935], ["Zr", 0.8843, 0.3709, 0.8946], ["Zr", 0.7319, 0.9588, 0.7613], ["O", 0.5158, 0.3152, 0.9524], ["O", 0.0739, 0.7216, 0.7817], ["Zr", 0.8497, 0.6965, 0.7246], ["O", 0.7623, 0.0495, 0.8187], ["O", 0.4045, 0.0467, 0.7876], ["Hf", 0.1098, 0.0908, 0.9029], ["N", 0.5094, 0.7266, 0.9461], ["O", 0.3106, 0.7421, 0.771], ["N", 0.213, 0.0066, 0.8451], ["O", 0.1238, 0.6245, 0.4785], ["Zr", 0.0849, 0.8574, 0.8337], ["Zr", 0.1498, 0.8233, 0.7318], ["O", 0.7369, 0.0763, 0.6508], ["O", 0.5026, 0.1918, 0.6706], ["O", 0.1151, 0.6405, 0.9713], ["O", 0.3092, 0.2442, 0.5136], ["Zr", 0.654, 0.4674, 0.7291], ["Zr", 0.5031, 0.5315, 0.9352], ["Zr", 0.5805, 0.8119, 0.6823], ["Hf", 0.6787, 0.2206, 0.8095], ["Zr", 0.0858, 0.5897, 0.555], ["Hf", 0.8605, 0.873, 0.9016], ["Zr", 0.375, 0.3155, 0.6579], ["O", 0.0738, 0.459, 0.8019], ["O", 0.1866, 0.6978, 0.8588], ["O", 0.4703, 0.896, 0.8515], ["Hf", 0.0572, 0.7863, 0.625], ["N", 0.2193, 0.6982, 0.5713], ["N", 0.3137, 0.5106, 0.9487], ["O", 0.243, 0.2117, 0.8903], ["Hf", 0.2247, 0.0785, 0.7752], ["O", 0.4987, 0.9149, 0.4997], ["O", 0.5105, 0.4934, 0.8741], ["N", 0.0855, 0.953, 0.7742], ["O", 0.8058, 0.7921, 0.7804], ["O", 0.2192, 0.7864, 0.6605], ["Hf", 0.8977, 0.9965, 0.6754], ["Zr", 0.108, 0.495, 0.6739], ["Zr", 0.3477, 0.6686, 0.621], ["O", 0.8673, 0.3548, 0.5984], ["O", 0.2564, 0.1439, 0.63], ["Zr", 0.4433, 0.389, 0.8266], ["O", 0.7997, 0.548, 0.7726], ["Zr", 0.1467, 0.8623, 0.5357], ["O", 0.269, 0.8301, 0.491], ["O", 0.7546, 0.8039, 0.5067], ["O", 0.9618, 0.4857, 0.5053], ["O", 0.0624, 0.4371, 0.8959], ["Zr", 0.5806, 0.0524, 0.6109], ["O", 0.4948, 0.7073, 0.5837], ["O", 0.2826, 0.192, 0.7151], ["O", 0.6239, 0.1471, 0.987], ["O", 0.7689, 0.8661, 0.6976], ["O", 0.8179, 0.268, 0.5038], ["N", 0.3, 0.5132, 0.655], ["O", 0.9235, 0.7488, 0.8573], ["O", 0.1659, 0.3351, 0.6399], ["Zr", 0.942, 0.412, 0.7605], ["N", 0.5998, 0.1428, 0.4869], ["Zr", 0.4704, 0.068, 0.7218], ["O", 0.2909, 0.9591, 0.7207], ["Zr", 0.2155, 0.2559, 0.5725], ["O", 0.7042, 0.7887, 0.8777], ["N", 0.7167, 0.9801, 0.934], ["Zr", 0.2786, 0.9704, 0.6508], ["O", 0.9477, 0.5485, 0.7087], ["O", 0.8127, 0.5121, 0.8664], ["N", 0.9906, 0.7563, 0.558], ["O", 0.3678, 0.5066, 0.7803], ["O", 0.9924, 0.7936, 0.6919], ["Hf", 0.7687, 0.6633, 0.8314], ["Zr", 0.1807, 0.5649, 0.9059], ["O", 0.1715, 0.9277, 0.5958], ["Zr", 0.1573, 0.3164, 0.842], ["N", 0.4728, 0.957, 0.6565], ["Zr", 0.5087, 0.2506, 0.5414], ["O", 0.8791, 0.0478, 0.7408], ["O", 0.6408, 0.2303, 0.5916], ["O", 0.4906, 0.4302, 0.7016], ["O", 0.5122, 0.4131, 0.5065], ["N", 0.5278, 0.2241, 0.8541], ["O", 0.5901, 0.6883, 0.8071], ["O", 0.2654, 0.471, 0.8535], ["N", 0.6042, 0.641, 0.4849], ["O", 0.6228, 0.1252, 0.7545], ["Zr", 0.5641, 0.8731, 0.9085], ["O", 0.6674, 0.5238, 0.9599], ["Zr", 0.3807, 0.091, 0.8564], ["Zr", 0.8653, 0.8885, 0.55], ["O", 0.5941, 0.3789, 0.7855], ["O", 0.0559, 0.1858, 0.5595]]}, "structure_after_r2scan": {"lattice_angstrom": [[11.106, 0.0, 0.0], [0.0, 11.106, 0.0], [0.0, 0.0, 30.552]], "sites_fractional": [["Si", 0.0287, 0.0169, 0.4573], ["Ge", 0.2496, 0.2248, 0.4551], ["Si", 0.0229, 0.5276, 0.459], ["Ge", 0.2333, 0.7329, 0.4454], ["Si", 0.5364, 0.0126, 0.4618], ["Ge", 0.727, 0.2219, 0.4577], ["Si", 0.5403, 0.5048, 0.4666], ["Ge", 0.7238, 0.7235, 0.4529], ["Si", 0.1247, 0.3757, 0.415], ["Ge", 0.391, 0.1101, 0.4119], ["Si", 0.1151, 0.8753, 0.4058], ["Ge", 0.3904, 0.6064, 0.4151], ["Si", 0.6308, 0.3766, 0.4129], ["Ge", 0.8771, 0.1166, 0.4127], ["Si", 0.6276, 0.8784, 0.4095], ["Ge", 0.8825, 0.6225, 0.4107], ["Si", 0.0008, 0.2501, 0.3669], ["Ge", 0.2498, 0.0, 0.3637], ["Si", 0.9975, 0.7498, 0.3623], ["Ge", 0.2487, 0.4986, 0.3659], ["Si", 0.5049, 0.2509, 0.3661], ["Ge", 0.7511, 0.9988, 0.3631], ["Si", 0.5006, 0.7482, 0.3661], ["Ge", 0.7495, 0.4982, 0.3643], ["Si", 0.1223, 0.125, 0.3181], ["Ge", 0.3778, 0.375, 0.3181], ["Si", 0.1223, 0.625, 0.3181], ["Ge", 0.3778, 0.875, 0.3181], ["Si", 0.6223, 0.125, 0.3181], ["Ge", 0.8778, 0.375, 0.3181], ["Si", 0.6223, 0.625, 0.3181], ["Ge", 0.8778, 0.875, 0.3181], ["Si", 0.0027, 0.0, 0.2726], ["Ge", 0.2472, 0.25, 0.2726], ["Si", 0.0027, 0.5, 0.2726], ["Ge", 0.2472, 0.75, 0.2726], ["Si", 0.5027, 0.0, 0.2726], ["Ge", 0.7472, 0.25, 0.2726], ["Si", 0.5027, 0.5, 0.2726], ["Ge", 0.7472, 0.75, 0.2726], ["Si", 0.1223, 0.375, 0.2272], ["Ge", 0.3778, 0.125, 0.2272], ["Si", 0.1223, 0.875, 0.2272], ["Ge", 0.3778, 0.625, 0.2272], ["Si", 0.6223, 0.375, 0.2272], ["Ge", 0.8778, 0.125, 0.2272], ["Si", 0.6223, 0.875, 0.2272], ["Ge", 0.8778, 0.625, 0.2272], ["Si", 0.0027, 0.25, 0.1818], ["Ge", 0.2472, 0.0, 0.1818], ["Si", 0.0027, 0.75, 0.1818], ["Ge", 0.2472, 0.5, 0.1818], ["Si", 0.5027, 0.25, 0.1818], ["Ge", 0.7472, 0.0, 0.1818], ["Si", 0.5027, 0.75, 0.1818], ["Ge", 0.7472, 0.5, 0.1818], ["Si", 0.1223, 0.125, 0.1363], ["Ge", 0.3778, 0.375, 0.1363], ["Si", 0.1223, 0.625, 0.1363], ["Ge", 0.3778, 0.875, 0.1363], ["Si", 0.6223, 0.125, 0.1363], ["Ge", 0.8778, 0.375, 0.1363], ["Si", 0.6223, 0.625, 0.1363], ["Ge", 0.8778, 0.875, 0.1363], ["Si", 0.9984, 0.0014, 0.0888], ["Ge", 0.2416, 0.2561, 0.0879], ["Si", 1.0, 0.5036, 0.0892], ["Ge", 0.2463, 0.7505, 0.092], ["Si", 0.499, 0.0057, 0.089], ["Ge", 0.7523, 0.2408, 0.0911], ["Si", 0.5012, 0.5031, 0.091], ["Ge", 0.7448, 0.7516, 0.0877], ["Si", 0.1094, 0.3777, 0.0395], ["Ge", 0.3761, 0.1369, 0.0414], ["Si", 0.1164, 0.8683, 0.0462], ["Ge", 0.3803, 0.6337, 0.0449], ["Si", 0.6286, 0.375, 0.0507], ["Ge", 0.8768, 0.1227, 0.0382], ["Si", 0.6116, 0.8755, 0.0419], ["Ge", 0.8792, 0.6279, 0.0411], ["Si", 0.9667, 0.275, 0.9912], ["Ge", 0.2533, 0.9849, 0.0043], ["Si", 0.0169, 0.7388, 0.9946], ["Ge", 0.2339, 0.527, 0.9997], ["Si", 0.5283, 0.2507, 0.0016], ["Ge", 0.722, 0.0083, 0.9921], ["Si", 0.4669, 0.7804, 0.995], ["Ge", 0.7642, 0.4738, 0.0016], ["O", 0.0922, 0.0151, 0.6775], ["O", 0.1299, 0.4137, 0.5492], ["O", 0.7025, 0.6361, 0.7032], ["O", 0.3648, 0.8812, 0.9849], ["Zr", 0.9502, 0.1211, 0.8056], ["O", 0.0509, 0.6081, 0.6247], ["O", 0.1779, 0.0223, 0.9559], ["O", 0.1966, 0.5497, 0.73], ["N", 0.993, 0.9566, 0.5068], ["N", 0.8626, 0.3736, 0.9691], ["N", 0.9804, 0.9878, 0.8686], ["Zr", 0.1004, 0.2025, 0.6658], ["Zr", 0.2045, 0.6124, 0.7959], ["O", 0.4548, 0.0862, 0.569], ["Zr", 0.5808, 0.7812, 0.5331], ["N", 0.5617, 0.8787, 0.7441], ["Hf", 0.7704, 0.2575, 0.639], ["Zr", 0.9454, 0.3282, 0.5416], ["N", 0.452, 0.6897, 0.6845], ["Zr", 0.6045, 0.1833, 0.9122], ["O", 0.9259, 0.1693, 0.6525], ["Zr", 0.378, 0.5519, 0.7141], ["O", 0.0355, 0.341, 0.7028], ["O", 0.0051, 0.2313, 0.8611], ["Zr", 0.4797, 0.7621, 0.7917], ["O", 0.0872, 0.2421, 0.7829], ["O", 0.7535, 0.2428, 0.8809], ["O", 0.3072, 0.277, 0.8064], ["O", 0.9189, 0.9085, 0.6163], ["O", 0.6773, 0.9075, 0.5745], ["O", 0.7493, 0.3611, 0.6919], ["O", 0.9489, 0.8109, 0.9556], ["O", 0.1334, 0.1169, 0.4676], ["O", 0.486, 0.0422, 0.9035], ["O", 0.0141, 0.2159, 0.9457], ["N", 0.8465, 0.2793, 0.7881], ["O", 0.3961, 0.3215, 0.5912], ["Zr", 0.8922, 0.3601, 0.8992], ["Zr", 0.7382, 0.9518, 0.7653], ["O", 0.5124, 0.3139, 0.9527], ["O", 0.0743, 0.7437, 0.7762], ["Zr", 0.8672, 0.6983, 0.7271], ["O", 0.7734, 0.0538, 0.8195], ["O", 0.3943, 0.0741, 0.7846], ["Hf", 0.1122, 0.0961, 0.9032], ["N", 0.5102, 0.7318, 0.9444], ["O", 0.298, 0.7703, 0.7668], ["N", 0.2252, 0.9915, 0.8601], ["O", 0.1264, 0.6263, 0.4773], ["Zr", 0.0986, 0.8706, 0.8352], ["Zr", 0.1558, 0.8618, 0.7322], ["O", 0.7291, 0.0747, 0.6531], ["O", 0.4847, 0.1732, 0.6729], ["O", 0.1147, 0.6411, 0.9718], ["O", 0.3134, 0.2395, 0.5106], ["Zr", 0.6661, 0.4685, 0.7318], ["Zr", 0.501, 0.5384, 0.9368], ["Zr", 0.5911, 0.7987, 0.6839], ["Hf", 0.6827, 0.2238, 0.8108], ["Zr", 0.0961, 0.596, 0.5562], ["Hf", 0.8679, 0.8698, 0.901], ["Zr", 0.3735, 0.3082, 0.6563], ["O", 0.0723, 0.4778, 0.8029], ["O", 0.1903, 0.707, 0.8561], ["O", 0.4904, 0.8665, 0.8428], ["Hf", 0.0673, 0.796, 0.6257], ["N", 0.229, 0.705, 0.5717], ["N", 0.3107, 0.5157, 0.9468], ["O", 0.2434, 0.2202, 0.8855], ["Hf", 0.2324, 0.1373, 0.7631], ["O", 0.5037, 0.9105, 0.4989], ["O", 0.5133, 0.5048, 0.8754], ["N", 0.109, 0.9926, 0.7773], ["O", 0.8176, 0.7908, 0.7826], ["O", 0.233, 0.8025, 0.6601], ["Hf", 0.8943, 0.9934, 0.6751], ["Zr", 0.1122, 0.4939, 0.6727], ["Zr", 0.3558, 0.674, 0.6228], ["O", 0.8622, 0.3577, 0.5969], ["O", 0.2573, 0.1525, 0.6273], ["Zr", 0.449, 0.4027, 0.8279], ["O", 0.8192, 0.543, 0.7725], ["Zr", 0.1528, 0.8672, 0.5347], ["O", 0.2697, 0.8326, 0.4887], ["O", 0.7606, 0.7968, 0.5059], ["O", 0.9563, 0.4949, 0.5052], ["O", 0.0671, 0.4411, 0.8955], ["Zr", 0.588, 0.0396, 0.609], ["O", 0.5015, 0.7078, 0.5847], ["O", 0.2548, 0.2406, 0.7083], ["O", 0.6213, 0.1434, 0.9845], ["O", 0.7734, 0.8628, 0.6994], ["O", 0.8196, 0.2666, 0.503], ["N", 0.3054, 0.5131, 0.6527], ["O", 0.9387, 0.7449, 0.8592], ["O", 0.1592, 0.3469, 0.6312], ["Zr", 0.9563, 0.4047, 0.7594], ["N", 0.5996, 0.1393, 0.4856], ["Zr", 0.4856, 0.0494, 0.7246], ["O", 0.2993, 0.0013, 0.7136], ["Zr", 0.2176, 0.2661, 0.5679], ["O", 0.7153, 0.7809, 0.8762], ["N", 0.7193, 0.9742, 0.9324], ["Zr", 0.2979, 0.9803, 0.6453], ["O", 0.9637, 0.554, 0.7091], ["O", 0.8226, 0.5018, 0.869], ["N", 0.0012, 0.7596, 0.5575], ["O", 0.393, 0.5604, 0.7844], ["O", 0.0006, 0.805, 0.6917], ["Hf", 0.788, 0.6515, 0.8333], ["Zr", 0.1809, 0.5745, 0.9041], ["O", 0.1779, 0.9369, 0.5942], ["Zr", 0.1533, 0.3351, 0.8419], ["N", 0.4847, 0.9378, 0.6537], ["Zr", 0.5091, 0.2435, 0.54], ["O", 0.8839, 0.04, 0.7412], ["O", 0.6399, 0.2238, 0.5912], ["O", 0.4982, 0.4187, 0.7028], ["O", 0.5147, 0.4083, 0.5056], ["N", 0.5231, 0.2394, 0.8542], ["O", 0.6184, 0.6567, 0.8032], ["O", 0.2686, 0.4844, 0.851], ["N", 0.6062, 0.6367, 0.484], ["O", 0.6285, 0.1164, 0.7578], ["Zr", 0.571, 0.8684, 0.9037], ["O", 0.6625, 0.529, 0.9623], ["Zr", 0.3706, 0.1022, 0.8539], ["Zr", 0.871, 0.8847, 0.5486], ["O", 0.5964, 0.3811, 0.7863], ["O", 0.0554, 0.1945, 0.5612]]}, "definitions": "The barrier for holes is the channel's valence edge less the insulator's, and that for electrons is the insulator's conduction edge less the channel's. By our own rule, the glass's valence edge passes over one filled level for every 20 anions, which in oxides usually puts it 0.2 to 0.7 eV under the highest, and with nitrogen can put it further. Its conduction edge passes over up to as many empty levels that are spread over fewer than ten atoms.", "run_times": ["r²SCAN and HSE06 on the channel's crystal in our DFT code (8 atoms): 40 s on 16 vCPUs (AMD EPYC).", "melt, quench and vibrations of the glass with PET-MAD, 6 runs (99 atoms): 748 to 872 s each on 4 vCPUs (Intel Xeon).", "r²SCAN relaxation of the glass in our DFT code, 6 runs (99 atoms): 153 to 551 s each on 16 vCPUs (AMD EPYC, Intel Xeon).", "levels of the glass in our DFT code, once with HSE06 and twice with dielectric-dependent PBE0, 6 runs (99 atoms): 243 to 441 s each on 16 vCPUs (AMD EPYC).", "melt and quench of the insulator on the channel with PET-MAD, 10 runs (218 atoms): 1,100 to 1,561 s each on 16 vCPUs (AMD EPYC).", "r²SCAN relaxation of the stack in our DFT code, 10 runs (218 atoms): 206 to 440 s each on 16 vCPUs (AMD EPYC, Intel Xeon)."]}